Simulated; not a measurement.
{"formula": "La2Mg", "space_group": "I4/mmm", "property": "magnetic moments under pressure", "method": {"name": "r²SCAN, from cells of slightly less and more volume with the shape and atoms relaxed, at 0 K", "program": "dft", "known_error": "In our tests of r²SCAN on three strongly magnetic metals, the net moment's fall with pressure was within 12% of the measured one in two of them, but three times too small in YFe₂, and in 29 crystals whose d ln m/d ln V was 1 or more, another meta-GGA found no magnetic order in half, and typically differed by a factor of two in the rest."}, "notes": ["The remaining notes are on the crystal's structure and ground state.", "r²SCAN can give a metal moments that are too large, or that the real one lacks, and can choose the wrong order."], "caution": "The crystal's structure or ground state is in some doubt; see the notes after the results.", "values": {"log_moment_slope_with_log_volume": 1.15, "hydrostatic_bulk_modulus_GPa": 29.5}, "structure": {"cell": {"a": 3.983, "c": 12.831}, "sites": [["Mg", "2a", 0, 0, 0], ["La", "4e", 0, 0, 0.3467]], "relaxed_in": "r²SCAN", "starting_structure": "a guess, made by putting other elements into a structure that a learned potential had relaxed, and scaling its cell"}, "ground_state": {"method": "r²SCAN", "program": "dft", "energy_above_hull_meV_per_atom": 7, "magnetic_order": "ferromagnetic", "kind_of_order_is_decided_in_this_method": false}, "notes_on_the_results": {"notes": ["With 2% less and more volume (steps of 0.02 in ln V), and the shape and atoms relaxed, in the same magnetic order, the pressure changes by +0.60 and −0.58 GPa, which is a bulk modulus of 29.5 GPa. Each 1% of volume changes a by 0.29% and c by 0.41%.", "The integral of the spin density's size, which is 0.40 μB per atom, changes by −2.46% when squeezed and by +2.13% when stretched, so d ln m/d ln V is 1.15. The net moment changes by −0.013 and +0.011 μB per formula unit.", "The remaining notes are on the crystal's structure and ground state.", "The crystal's relaxation moved far from the starting structure.", "Learned potentials relaxed some other structures of this formula and put them higher, and DFT didn't calculate them, so one may still be lower."]}, "run_times": {"this_property": ["r²SCAN relaxation in a fixed cell, 5 runs (3 atoms, 2,304 k-points, spin-polarised): from 13 s (1 step) to 28 s (2 steps) on 16 vCPUs (Intel Xeon), summing to 1.8 min."]}}